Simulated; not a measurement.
{"material": "amorphous Zr₅₁Y₄₉", "nominal_atomic_percent": {"Y": 49.0, "Zr": 51.0}, "how_its_cells_were_made": "The learned potential PET-MAD-S 1.6 cooled 6 melts of about 100 atoms (starting temperature 1800 to 2000 K) at 14 to 16 K/ps, with its pressure corrected to DFT's, to 45% of their starting temperature, and then to 300 K in a few ps. VASP, in r²SCAN at one k-point, without spin, then relaxed each glass's atoms and volume at 0 K. So fast a quench leaves more disorder than a real glass has, and the composition may really crystallise or unmix.", "cell": "Number 3 of 6. One cell's values scatter about the glass's.", "atoms_in_the_cell": {"Y": 48, "Zr": 50}, "structure": {"method": "A learned potential's quench, relaxed in r²SCAN by VASP.", "cubic_cell_side_angstrom": 13.98, "positions_angstrom": {"Y": [[5.03, 1.74, 3.36], [3.22, 12.33, 12.5], [4.2, 7.17, 1.48], [3.84, 6.53, 5.61], [12.45, 11.26, 2.92], [7.28, 11.64, 10.52], [5.53, 9.28, 12.94], [2.71, 1.34, 9.75], [8.55, 3.86, 7.75], [4.15, 12.49, 8.73], [2.07, 0.44, 6.11], [2.42, 10.31, 6.72], [9.97, 8.64, 2.34], [7.55, 7.56, 6.81], [9.59, 8.56, 11.36], [4.56, 9.7, 4.33], [2.69, 9.93, 1.23], [3.59, 1.65, 13.88], [0.63, 9.08, 4.03], [8.56, 2.35, 10.87], [10.07, 13.65, 9.68], [5.33, 12.99, 5.44], [13.33, 3.56, 3.74], [2.65, 4.77, 8.58], [13.97, 13.54, 11.57], [9.32, 13.37, 12.76], [0.77, 9.95, 12.25], [4.76, 2.62, 6.89], [1.55, 7.8, 9.52], [10.52, 6.76, 8.49], [5.46, 4.56, 13.55], [12.51, 4.0, 0.53], [11.88, 9.94, 13.85], [1.89, 4.43, 0.77], [10.01, 6.26, 5.02], [4.11, 12.9, 2.0], [10.19, 1.53, 1.65], [0.12, 6.44, 6.19], [7.88, 6.92, 0.07], [7.07, 1.59, 0.27], [7.84, 5.71, 10.79], [12.88, 9.33, 8.0], [8.06, 10.52, 4.64], [10.29, 13.42, 4.41], [5.69, 0.51, 11.37], [11.8, 11.12, 10.67], [11.11, 9.43, 5.45], [6.93, 7.12, 3.35]], "Zr": [[0.78, 12.45, 0.94], [10.06, 5.3, 2.11], [11.25, 6.73, 13.74], [6.93, 4.48, 5.19], [6.4, 10.48, 7.53], [8.55, 10.22, 13.68], [11.86, 4.09, 6.7], [11.12, 4.94, 11.19], [1.59, 12.18, 3.8], [3.75, 9.75, 10.47], [13.76, 11.93, 5.99], [11.72, 2.43, 9.16], [4.48, 8.25, 8.03], [12.58, 6.68, 2.89], [10.13, 3.02, 4.62], [4.42, 4.56, 3.08], [7.58, 3.82, 2.5], [13.97, 2.9, 11.14], [5.36, 3.53, 10.32], [0.38, 1.4, 0.06], [13.25, 0.33, 2.79], [1.7, 6.21, 3.33], [6.38, 10.37, 1.89], [6.51, 12.41, 13.87], [0.29, 7.55, 0.71], [2.13, 3.83, 5.28], [9.36, 10.01, 8.29], [2.76, 4.09, 11.68], [0.37, 2.74, 7.81], [9.78, 1.13, 7.05], [5.72, 5.5, 8.25], [4.66, 6.66, 10.92], [7.26, 13.34, 2.82], [13.62, 13.85, 8.44], [13.37, 5.29, 9.21], [9.36, 4.04, 13.56], [0.16, 5.79, 12.1], [12.79, 1.07, 5.85], [11.45, 1.79, 12.34], [12.04, 13.19, 0.2], [7.63, 1.5, 5.01], [1.93, 1.65, 2.79], [11.3, 12.19, 7.27], [1.05, 11.29, 9.4], [12.54, 7.81, 10.97], [8.32, 12.63, 7.01], [2.59, 7.5, 12.76], [6.7, 8.66, 9.84], [9.3, 12.01, 1.67], [6.78, 0.67, 8.37]]}}, "density": {"method": "The volume that VASP's r²SCAN gave after the learned potential's quench.", "known_error": "Against 31 measured amorphous metals it was 3% high on average, and its root-mean-square error in a change was 9%.", "g_per_cm3": 5.37}, "resistivity": {"method": "Calculated by the Kubo–Greenwood formula, in r²SCAN without spin, by our plane-wave PAW DFT code, at 500 eV on a shifted 3×3×3 mesh. The formula's delta function is broadened to a half-width of 0.1 eV at 1/e of its height. The conductivity is averaged over the axes. The structure is VASP's relaxed one, with no thermal motion, so the temperature enters only by the Fermi function. Spin–orbit coupling, localisation beyond the cell, and a real sample's impurities, voids and surfaces are left out.", "known_error": "It narrowly missed our bar on 93 measured amorphous metals with under 40% of Mn, Fe and Co. It was about 10% low on average, and the root-mean-square error of the logarithm was 26% (32% among films), against 53% for one constant. By a split made afterwards, the 71 that are based on transition metals give 21% against 28%, with 83% of clearly different pairs in the right order, where our bar is 85%. All ten that measure over 300 µΩ cm came out at 0.4 to 0.7 of that. Only one of the 93 held nitrogen, and none was a boride or phosphide of an early transition metal.", "cautions": ["Some of these results are doubtful; see the notes after them."], "at_300_k_microohm_cm": 211.0, "at_other_broadenings_microohm_cm": {"0.05 eV": 224.0, "0.2 eV": 200.0, "0.4 eV": 186.0}, "notes_on_the_results": {"cautions": ["In this cell, the program found no broadening at which the conductivity is level at 300 K.", "The ten checked alloys that were calculated at over 200 µΩ cm came out at 0.5 to 1.4 of their measured values, and mostly too low."]}}, "density_of_states": {"method": "Our sums over the same levels, in r²SCAN without spin, by our plane-wave PAW DFT code, each broadened by exp(−x²/s²) with s = 0.15 eV, and counting both spins.", "known_error": "It wasn't checked against measurements. A measured Sommerfeld coefficient is larger than the bare one, by the electrons' coupling to vibrations and spins.", "at_the_fermi_level_per_ev_and_atom": 1.2}, "run_times": ["r²SCAN ground state and Kubo–Greenwood sums in our DFT code (98 atoms): 495 s on 16 vCPUs (AMD EPYC)."]}